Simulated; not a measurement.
{"formula": "SrLa3Sb3", "space_group": "P2_13", "property": "magnetic ground state among collinear orders", "method": {"name": "r²SCAN+rVV10", "program": "dft", "known_error": "On metals with no moment on V to Ni or in an f shell in our tests, it told rightly whether a magnet has a net moment or is an antiferromagnet in 4 of 7, gave moments to 7 of 18 that have no magnetic order, and made weak magnets' moments several times too large. Its competing phases and elements may have used any of our builds. Put on one zero, their energies agreed within 0.13 meV per atom in nine of ten, but about one magnetic run in fifty ended in another state."}, "notes": ["The moments are spins alone, and a site's is that within a sphere whose radius is about 0.4 of its atom's shortest bond.", "A label such as La1 counts that element's sites, in the structure's order.", "The values with spin–orbit coupling rest on a further run, with no atom moved and the spins started along c. All the others leave it out.", "The polarisation is averaged over about 0.1 eV."], "caution": "Some of these results are doubtful; see the notes after them.", "structure": {"cell": {"a": 9.756}, "sites": [["Sr", "4a", 0.3197, 0.3197, 0.3197], ["La", "4a", 0.0709, 0.0709, 0.0709], ["La", "4a", 0.5708, 0.5708, 0.5708], ["La", "4a", 0.8219, 0.8219, 0.8219], ["Sb", "12b", 0.0035, 0.7493, 0.127]], "relaxed_in": "r²SCAN+rVV10", "starting_structure": "a calculated one from the Alexandria database"}, "values": {"magnetic_order": "ferromagnetic", "kind_of_order_is_decided_in_this_method": true, "net_moment_μB_per_formula_unit": 1.88, "magnetisation_T": 0.094, "site_moments_μB": {"Sr": 0.04, "La1": 0.28, "La2": 0.28, "La3": 0.19}, "spin_polarisation_at_fermi_level_percent": 56, "with_spin_orbit": {"sizes_of_spin_moments_μB": {"La": 0.25}, "net_spin_moment_μB_per_formula_unit": 1.85}, "without_it_on_the_same_k_points": {"sizes_of_spin_moments_μB": {"La": 0.25}, "net_spin_moment_μB_per_formula_unit": 1.85}, "list_of_orders": [{"order": "parallel spins", "energy_meV_per_magnetic_atom": 0}, {"order": "no moments", "energy_meV_per_magnetic_atom": 15.5}]}, "ground_state": {"method": "r²SCAN+rVV10", "program": "dft", "energy_above_hull_meV_per_atom": 32}, "notes_on_the_results": {"notes": ["By their coarse meshes of k-points, the list's energies can be several meV off.", "DFT often gives a metal weak moments that the real one lacks, so this one's may not be real.", "This is the lowest state found from 11 collinear starts. The list's distances and energies, per La, are from rougher runs with fewer k-points, on the structure relaxed from parallel spins. With the two compared states relaxed and with the full k-points, the best other state lies 15.1 meV per La higher.", "It isn't a half-metal: the minority spin has a gap of 0.91 eV, but the Fermi level lies 0.12 eV above it."]}}